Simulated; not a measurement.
{"formula": "BeSe", "space_group": "P6_3/mmc", "property": "lattice thermal conductivity", "of": {"temperature_K": 300}, "method": {"name": "harmonic phonons by finite displacements in r²SCAN", "program": "Our DFT code for the forces and phonopy 4.13 for the interpolation, with our own scripts for the force constants and sums", "known_error": "In our tests of r²SCAN, 11 of 136 crystals with a measured structure had an imaginary mode, and in 7 crystals whose lowest mode was at 20i to 73i cm⁻¹, VASP's lay within 9 cm⁻¹ of it."}, "caution": "Some of these results are doubtful; see the notes after them.", "values": {"conductivity_W_per_m_K": null}, "structure": {"cell": {"a": 3.514, "c": 5.549}, "sites": [["Be", "2a", 0, 0, 0], ["Se", "2c", "1/3", "2/3", 0.25]], "relaxed_in": "r²SCAN", "starting_structure": "a calculated one from the Open Quantum Materials Database"}, "ground_state": {"method": "r²SCAN", "program": "our DFT code", "energy_above_hull_meV_per_atom": 565, "magnetic_order": "none"}, "notes_on_the_results": {"notes": ["No conductivity was calculated, since the Boltzmann equation needs every phonon to be real.", "There are imaginary modes at 9 of the 12 wavevectors that were calculated. The lowest calculated mode is 226i cm⁻¹ at Γ. It has 90% of its kinetic energy on Be and 10% on Se, and moves the atoms mostly along c. Be moves furthest. So the crystal would distort at 0 K, unless zero-point motion prevents it. Heat can make such a structure stable, which harmonic phonons can't show.", "The remaining notes are on the crystal's structure and ground state.", "The crystal lies 565 meV per atom above another structure of this formula, one from the Materials Project in space group F-43m.", "At its size, the gap in r²SCAN is typically 20 to 40% too narrow, by our tests, and can be under half the real one."]}, "run_times": {"this_property": ["Our DFT code, r²SCAN single point, 5 runs (4 atoms, 1,152 k-points): 6 to 28 s each on 4 vCPUs (AMD EPYC), summing to 1.7 min.", "Our DFT code, r²SCAN single point, 24 runs: from 14 s (8 atoms, 576 k-points) to 38 s (16 atoms, 288 k-points) on 16 vCPUs, summing to 8.5 min.", "Our DFT code, r²SCAN DFPT permittivity and Born charges with their ground state (4 atoms, 196 k-points, 1,152-point k-mesh for the density and further k-points of its own for the field's response): 30 s on 4 vCPUs (AMD EPYC).", "phonopy, phonon spectrum and thermal properties from given force constants (4 atoms): 2 s on 4 vCPUs (AMD EPYC).", "phonopy, phonon density of states from given force constants (4 atoms): 2 s on 4 vCPUs (AMD EPYC).", "Together these used 2.4 vCPU-hours."]}}